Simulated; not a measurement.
{"formula": "K3SbSe4", "space_group": "R3c", "property": "Seebeck coefficient against doping and temperature", "of": {"carriers": "electrons"}, "method": {"name": "Boltzmann equation at a constant relaxation time, on r²SCAN's bands with spin–orbit coupling and without rVV10", "program": "The DFT code and BoltzTraP2 26.3.1", "known_error": "In our only tests with gaps over 1 eV in r²SCAN, on three oxides and TiCoSb, whose gaps reach 2.2 eV, it fell short of all 14 measured coefficients, typically by a third."}, "notes": ["BoltzTraP2 interpolated the bands from 34 k-points that symmetry leaves distinct, and misses further points near the edges by about 2 meV.", "Each mass is that of one parabolic band with as many electrons and the same conductivity or Seebeck coefficient.", "The values without an axis are for grains of all orientations side by side.", "While one sign of carrier conducts, the coefficient depends on how the relaxation time changes with energy, and not on its length. The second set of values has scattering in proportion to the density of states, which in doped crystals missed measurements by more, nearly always falling short, and sometimes had the wrong sign.", "The highest power factor is sought among the dopings of 10¹⁷ to 10²¹ per cm³ that give the coefficient the carriers' own sign, and leave the Fermi level within 0.5 eV of the gap.", "Doping only moves the Fermi level in the static crystal's bands, which is crude at 10²¹ per cm³. Phonon drag and polarons are left out, and whether the crystal can be so doped or so heated isn't calculated.", "The remaining notes are on the crystal's structure and ground state.", "The gap in r²SCAN+rVV10 is typically 20 to 30% too narrow, by our tests."], "caution": "Some of these results are doubtful; see the notes after them.", "values": {"net_doping_per_cm3": [1e+18, 1e+19, 1e+20, 1e+21], "seebeck_coefficient_microvolt_per_K": {"300 K": [-452, -258, -97, -46], "600 K": [-554, -357, -177, -66], "900 K": [-626, -428, -239, -84]}, "seebeck_coefficient_with_scattering_by_density_of_states_microvolt_per_K": {"300 K": [-393, -203, -50, 55], "600 K": [-484, -288, -105, 41], "900 K": [-550, -352, -160, 10]}, "seebeck_coefficient_by_axis_microvolt_per_K": {"a": {"300 K": [-452, -258, -97, -46], "600 K": [-554, -357, -177, -66], "900 K": [-626, -428, -239, -85]}, "c": {"300 K": [-451, -258, -96, -45], "600 K": [-553, -357, -176, -65], "900 K": [-625, -428, -238, -84]}}, "conductivity_over_relaxation_time_1e18_per_ohm_m_s": {"300 K": [0.035, 0.35, 3.1, 14], "600 K": [0.028, 0.27, 2.4, 12], "900 K": [0.018, 0.18, 1.6, 9.0]}, "conductivity_over_relaxation_time_by_axis_1e18_per_ohm_m_s": {"a": {"300 K": [0.035, 0.34, 3.0, 14], "600 K": [0.027, 0.27, 2.4, 11], "900 K": [0.018, 0.18, 1.6, 8.9]}, "c": {"300 K": [0.036, 0.36, 3.1, 14], "600 K": [0.028, 0.28, 2.4, 12], "900 K": [0.018, 0.18, 1.6, 9.0]}}, "undoped_seebeck_coefficient_microvolt_per_K": {"900 K": -268}, "undoped_seebeck_coefficient_with_scattering_by_density_of_states_microvolt_per_K": {"900 K": -782}, "undoped_seebeck_coefficient_by_axis_microvolt_per_K": {"a": {"900 K": -295}, "c": {"900 K": -217}}, "undoped_conductivity_over_relaxation_time_1e18_per_ohm_m_s": {"900 K": 0.00012}, "undoped_conductivity_over_relaxation_time_by_axis_1e18_per_ohm_m_s": {"a": {"900 K": 0.00011}, "c": {"900 K": 0.00012}}, "undoped_carriers_of_each_sign_per_cm3": {"900 K": 4100000000000000.0}, "fermi_level_above_the_conduction_band_bottom_eV": {"300 K": [-0.07, -0.01, 0.09, 0.29], "600 K": [-0.21, -0.09, 0.05, 0.25], "900 K": [-0.39, -0.21, -0.02, 0.21]}, "conductivity_mass_in_electron_masses": {"300 K": [0.8, 0.81, 0.92, 2.0], "600 K": [1.0, 1.0, 1.2, 2.4], "900 K": [1.6, 1.6, 1.7, 3.1]}, "seebeck_mass_in_electron_masses": {"300 K": [0.72, 0.73, 0.74, 1.5], "600 K": [0.8, 0.8, 0.84, 1.1], "900 K": [0.93, 0.93, 0.96, 0.99]}, "highest_power_factor_over_relaxation_time_1e10_W_per_m_K2_s": {"300 K": 3.1, "600 K": 7.7, "900 K": 10}, "doping_at_that_power_factor_per_cm3": {"300 K": 5e+19, "600 K": 2e+20, "900 K": 3e+20}, "seebeck_coefficient_at_that_power_factor_microvolt_per_K": {"300 K": -143, "600 K": -147, "900 K": -172}, "gap_of_these_bands_eV": 1.73}, "structure": {"cell": {"a": 11.426, "c": 13.335}, "sites": [["K", "18b", 0.0058, 0.4723, 0], ["Sb", "6a", 0, 0, 0.0069], ["Se", "6a", 0, 0, 0.3202], ["Se", "18b", 0.0951, 0.5296, 0.735]], "relaxed_in": "r²SCAN+rVV10", "starting_structure": "a measured one from the Crystallography Open Database"}, "ground_state": {"method": "r²SCAN+rVV10", "program": "dft", "energy_above_hull_meV_per_atom": 0, "magnetic_order": "none"}, "notes_on_the_results": {"notes": ["The bands have a gap of 1.73 eV, against a gap of 1.78 eV without spin–orbit coupling.", "Within 0.3 eV of their bottom, the conduction bands have minima at Γ (one valley), at Γ (one valley, 0.25 eV higher) and at the zone-boundary point k = (0, 1, 0.5) (one valley, 0.29 eV higher). Here k is in the reciprocal axes of the conventional cell. Valleys with a barrier of under 15 meV between them count as one.", "The undoped values hang on the gap, and the coefficient above all on the assumption that electrons and holes have the same relaxation time. At 900 K they hold only for a perfect crystal, since a real one's defects can outnumber so few carriers. At 900 K the coefficient can be tens of μV/K off, since the sums count no state over 18 kT from the Fermi level. At 300 and 600 K the gap is too wide for the sums to give them."]}, "run_times": {"this_property": ["r²SCAN single point, 2 runs (16 atoms): 18 s (3×3×3 k-mesh) and 34 s (108 k-points) on 4 vCPUs (AMD EPYC).", "r²SCAN single point with band energies (16 atoms, 3×3×3 k-mesh, bands at 27 k-points): 14 s on 16 vCPUs (AMD EPYC).", "r²SCAN single point with band energies (16 atoms, 3×3×3 k-mesh, bands at 3 k-points): 20 s on 4 vCPUs (AMD EPYC).", "r²SCAN+SOC single point with band energies, 2 runs (16 atoms, 3×3×3 k-mesh): 41 s (bands at 16 k-points) and 86 s (bands at 38 k-points) on 16 vCPUs (Intel Xeon).", "BoltzTraP2, band interpolation and Boltzmann transport (16 atoms, 30 bands, 34 irreducible k-points): 4 s on 4 vCPUs (AMD EPYC).", "BoltzTraP2, band interpolation and search for valleys (16 atoms, 30 bands, 34 irreducible k-points): 2 s on 4 vCPUs (AMD EPYC).", "Together these used 43 vCPU-minutes."]}}